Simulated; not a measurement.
{"formula": "C22H23ClN2O3", "space_group": "P1", "property": "band gap under pressure", "method": {"name": "r²SCAN+rVV10, from cells of slightly less and more volume with the shape and atoms relaxed, at 0 K", "program": "dft", "known_error": "In our tests of r²SCAN on nine mostly stiff crystals without moments, the gap's dE/d ln V was on average 1.0 eV from the measured one and its dE/dP 7 meV per GPa, though a soft crystal's error per GPa can be many times that."}, "notes": ["Its molecules, chains or layers are only weakly bound to one another, so the modulus, and any slope per GPa, is rough.", "The remaining notes are on the crystal's structure and ground state.", "In a crystal of molecules, the gap in r²SCAN+rVV10 was typically 35 to 45% narrower than by G₀W₀ in our tests."], "caution": "Some of these results are doubtful; see the notes after them.", "values": {"gap_slope_with_pressure_meV_per_GPa": -18.4, "gap_slope_with_log_volume_eV": 0.22, "least_direct_gap_slope_with_log_volume_eV": -0.16, "hydrostatic_bulk_modulus_GPa": 12.2}, "structure": {"cell": {"a": 6.562, "b": 7.832, "c": 9.121, "alpha": 95.09, "beta": 106.12, "gamma": 93.61}, "sites": [["C", "1a", 0, 0, 0], ["C", "1a", 0.0177, 0.5258, 0.1337], ["C", "1a", 0.1408, 0.2016, 0.2925], ["C", "1a", 0.2012, 0.2691, 0.1536], ["C", "1a", 0.2078, 0.0992, 0.0465], ["C", "1a", 0.2308, 0.9192, 0.4048], ["C", "1a", 0.2588, 0.6804, 0.8206], ["C", "1a", 0.2912, 0.3387, 0.5337], ["C", "1a", 0.3174, 0.0951, 0.3751], ["C", "1a", 0.3488, 0.4597, 0.6627], ["C", "1a", 0.3879, 0.9903, 0.1283], ["C", "1a", 0.4243, 0.3553, 0.2036], ["C", "1a", 0.4187, 0.2096, 0.5196], ["C", "1a", 0.4071, 0.8118, 0.4807], ["C", "1a", 0.4924, 0.0789, 0.292], ["C", "1a", 0.5542, 0.4557, 0.762], ["C", "1a", 0.5727, 0.2582, 0.2741], ["C", "1a", 0.6259, 0.2088, 0.6094], ["C", "1a", 0.664, 0.9819, 0.3945], ["C", "1a", 0.6931, 0.3375, 0.7333], ["C", "1a", 0.7322, 0.6964, 0.4713], ["C", "1a", 0.7676, 0.0883, 0.5551], ["H", "1a", -0.0155, 0.129, 0.2498], ["H", "1a", 0.1211, 0.7523, 0.8167], ["H", "1a", 0.1691, 0.5914, 0.2058], ["H", "1a", 0.1277, 0.9391, 0.4794], ["H", "1a", 0.1316, 0.8504, 0.2961], ["H", "1a", 0.2865, 0.6026, 0.9173], ["H", "1a", 0.3232, 0.8595, 0.1316], ["H", "1a", 0.3995, 0.7695, 0.8337], ["H", "1a", 0.3409, 0.6799, 0.4772], ["H", "1a", 0.4564, 0.4861, 0.1805], ["H", "1a", 0.474, 0.861, 0.6034], ["H", "1a", 0.5043, 0.9828, 0.0634], ["H", "1a", 0.6092, 0.5511, 0.8612], ["H", "1a", 0.6565, 0.5672, 0.4662], ["H", "1a", 0.7405, 0.303, 0.3178], ["H", "1a", 0.7894, 0.9634, 0.3383], ["H", "1a", 0.8258, -0.0013, 0.6395], ["H", "1a", 0.8541, 0.3467, 0.8088], ["H", "1a", 0.8526, 0.6897, 0.4095], ["H", "1a", 0.8139, 0.7385, 0.5932], ["H", "1a", 0.9102, 0.1657, 0.5507], ["H", "1a", 0.9082, 0.5136, 0.204], ["H", "1a", 0.9511, 0.6013, 0.0399], ["O", "1a", 0.0467, 0.3622, 0.0648], ["O", "1a", 0.1193, 0.338, 0.4059], ["O", "1a", 0.2058, 0.5724, 0.6793], ["N", "1a", 0.5719, 0.808, 0.4017], ["N", "1a", 0.8381, 0.9176, 0.9664], ["Cl", "1a", 0.2531, 0.1617, 0.8711]], "relaxed_in": "r²SCAN+rVV10", "starting_structure": "a measured one from the Crystallography Open Database"}, "ground_state": {"method": "r²SCAN+rVV10", "program": "dft", "energy_above_hull_meV_per_atom": 267, "band_gap_eV": 3.12, "magnetic_order": "none"}, "notes_on_the_results": {"notes": ["With 2% less and more volume (steps of 0.02 in ln V), and the shape and atoms relaxed, the pressure changes by +0.27 and −0.22 GPa, which is a bulk modulus of 12.2 GPa. Each 1% of volume changes a by 0.40%, b by 0.33% and c by 0.32%, and the angles too.", "The r²SCAN+rVV10 gap changes by −5 meV when squeezed and by +4 meV when stretched, so dE/d ln V is 0.22 eV and dE/dP is −18.4 meV per GPa.", "The least direct gap changes by +3 meV when squeezed and by −3 meV when stretched, so its dE/d ln V is −0.16 eV and its dE/dP is 13.4 meV per GPa.", "A slope of under 1 eV in the volume is within the method's error, so even its sign is unsure.", "The remaining notes are on the crystal's structure and ground state.", "Its volume ends 7% smaller than in the measured structure from which it began. The calculation leaves out thermal and zero-point expansion."]}, "run_times": {"this_property": ["r²SCAN+rVV10 relaxation in a fixed cell, 11 runs (51 atoms, 96 k-points): from 56 s (1 step) to 3.8 min (9 steps) on 16 vCPUs (Intel Xeon), summing to 26 min.", "r²SCAN+rVV10 single point with band energies, 3 runs (51 atoms, 24 k-points, bands at 49 k-points): 25 to 26 s each on 16 vCPUs (Intel Xeon), summing to 76 s.", "Together these used 7.2 vCPU-hours."]}}